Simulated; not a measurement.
{"formula": "TmNi2B2C", "space_group": "I4/mmm", "property": "relaxed structure and ground state", "method": {"name": "r²SCAN", "program": "our DFT code", "in_general": "The crystal is relaxed with density functional theory in our DFT code, a plane-wave PAW code, using r²SCAN, a meta-GGA functional, with spin. DFT starts from a learned potential's guess (PET-MAD or PET-OMat) where that lies near the starting structure, and from the starting structure too where the guess goes far. A few collinear magnetic orders are tried wherever a moment survives, and the relaxation keeps the starting symmetry unless such an order lowers it. All this is at 0 K, for perfectly ordered crystals, without zero-point energy, spin–orbit coupling, a Hubbard U or long-range dispersion forces.", "caveats": ["Holding 4f in the core leaves false steps in formation energy. Beyond La's own error against measurement, our sesquioxides in plain r²SCAN are bound too weakly by 0.4 eV for each Pr, 0.25 for Nd and 0.1 for Sm, and too strongly by up to 0.1 for Tb to Er and 0.2 for Tm.", "The steps are smaller in alloys. The energy above competing phases mostly cancels these steps. A frozen 4f shell overstates the lanthanides' contraction. In our r²SCAN tests against measured cells, insulators' volumes were typically 2% too large with Pr or Nd and 1 to 2% too small with Dy to Tm, against 0.5% too large with Y, La or Lu.", "Our PAW files hold the 4f electrons of Tm in the core, as those of a trivalent ion, so its 4f moments and levels are left out unless a method treats that shell by name."]}, "notes": ["Tm is calculated as trivalent, with its 4f electrons held in the core, so their moment and levels are left out. Its PAW file is pslibrary's, regenerated by Quantum ESPRESSO 7.5's atomic code with an added f projector that was set by agreement with VASP.", "Holding 4f in the core leaves false steps in formation energy. Beyond La's own error against measurement, our sesquioxides in plain r²SCAN are bound too weakly by 0.4 eV for each Pr, 0.25 for Nd and 0.1 for Sm, and too strongly by up to 0.1 for Tb to Er and 0.2 for Tm. Gd's and Lu's, with 4f in the valence, are 0.15 and 0.2 too weak on that scale. The steps are smaller in alloys. The energy above competing phases mostly cancels these steps. A frozen 4f shell overstates the lanthanides' contraction. In our r²SCAN tests against measured cells, insulators' volumes were typically 2% too large with Pr or Nd and 1 to 2% too small with Dy to Tm, against 0.5% too large with Y, La or Lu."], "values": {"volume_Å3_per_atom": 10.49, "density_g_per_cm3": 8.44, "band_gap_eV": 0.0, "magnetic_order_without_4f_moments": "none"}, "structure": {"cell": {"a": 3.464, "c": 10.494}, "sites": [["Tm", "2a", 0, 0, 0], ["Ni", "4d", 0, 0.5, 0.25], ["B", "4e", 0, 0, 0.3582], ["C", "2b", 0, 0, 0.5]], "relaxed_in": "r²SCAN", "starting_structure": "a calculated one from the Materials Project", "before_relaxation": {"space_group": "I4/mmm", "cell": {"a": 3.493, "c": 10.482}, "sites": [["Tm", "2a", 0, 0, 0], ["Ni", "4d", 0, 0.5, 0.25], ["B", "4e", 0, 0, 0.358], ["C", "2b", 0, 0, 0.5]]}}, "notes_on_the_results": {"notes": ["Relaxed TmNi₂B₂C: space group I4/mmm, 6 atoms in the primitive cell, 10.49 Å³ per atom, 8.44 g/cm³", "Neighbours: Tm has 4 C at 2.45 Å, 8 B at 2.87 Å, 8 Ni at 3.14 Å and 4 Tm at 3.46 Å. Ni has 4 B at 2.07 Å, 4 Ni at 2.45 Å and 4 Tm at 3.14 Å [NiB₄ tetrahedron]. B has 1 C at 1.49 Å and 4 Ni at 2.07 Å. C has 2 B at 1.49 Å (180° apart) and 4 Tm at 2.45 Å.", "Formation energy: −0.587 eV per atom, from hcp Tm (space group P6_3/mmc; taken without spin, though weak 5d moments would lower it by about 25 meV per atom), ferromagnetic fcc Ni (space group Fm-3m), α-rhombohedral B (space group R-3m) and graphite (space group P6_3/mmc).", "Magnetism: no moments. No lower state came from starting with parallel or opposed spins. Tm's 4f moment is left out, since its 4f electrons are held in the core.", "Band gap (r²SCAN): none, so it is a metal. The density of states at the Fermi level, averaged over about 0.1 eV, is 0.55 per eV per atom."]}, "run_times": {"this_calculation": ["Our DFT code, r²SCAN single point, 11 runs: from 6 s (6 atoms, 512 k-points, light settings) to 18 s (12 atoms, 256 k-points, spin-polarised, light settings) on 4 vCPUs (AMD EPYC), summing to 2.0 min.", "Our DFT code, r²SCAN relaxation (6 atoms, 576 k-points, 6 steps): 11 s on 4 vCPUs (AMD EPYC).", "Our DFT code, r²SCAN single point with band energies (6 atoms, 800 k-points, bands at 278 k-points): 12 s on 4 vCPUs (AMD EPYC).", "Together these used 9.4 vCPU-minutes."]}}